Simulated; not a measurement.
{"formula": "Mg10Si3O14(OH)4", "space_group": "Pnnm", "property": "relaxed structure and ground state", "method": {"name": "rVV10", "program": "VASP 6.6.1", "in_general": "The crystal is relaxed with density functional theory in VASP, a plane-wave PAW code, using rVV10, a nonlocal van der Waals functional, with spin. DFT starts from a learned potential's guess (PET-MAD or PET-OMat) where that lies near the starting structure, and from the starting structure too where the guess goes far. A few collinear magnetic orders are tried wherever a moment survives, and the relaxation keeps the starting symmetry unless such an order lowers it. All this is at 0 K, for perfectly ordered crystals, without zero-point energy, spin–orbit coupling or a Hubbard U. VASP gives the energies, forces and stresses, and our own optimiser moves the atoms and the cell, with the stress corrected for the finite cutoff."}, "values": {"volume_Å3_per_atom": 9.18, "density_g_per_cm3": 3.2, "formation_energy_eV_per_atom": -2.64, "band_gap_eV": 4.86, "least_direct_gap_eV": 4.86, "magnetic_order": "none"}, "structure": {"cell": {"a": 5.161, "b": 14.125, "c": 8.817}, "sites": [["Mg", "4e", 0, 0, 0.3418], ["Mg", "4f", 0, 0.5, 0.3214], ["Mg", "4g", 0.3311, 0.1743, 0], ["Mg", "8h", 0.1589, 0.823, 0.1762], ["H", "8h", 0.0777, 0.1909, 0.3975], ["Si", "2a", 0, 0, 0], ["Si", "4g", 0.0141, 0.3764, 0], ["O", "4g", 0.0074, 0.2585, 0], ["O", "4g", 0.294, 0.586, 0], ["O", "4g", 0.3063, 0.9205, 0], ["O", "8h", 0.0179, 0.2471, 0.3413], ["O", "8h", 0.1447, 0.0736, 0.1456], ["O", "8h", 0.168, 0.4137, 0.1567]], "relaxed_in": "rVV10", "starting_structure": "a published one from the Crystallography Open Database, whose coordinates are uncertain", "before_relaxation": {"space_group": "Pnn2", "cell": {"a": 5.109, "b": 14.024, "c": 8.733}, "sites": [["Mg", "2a", 0, 0, 0], ["Mg", "2a", 0, 0, 0.317], ["Mg", "2b", 0, 0.5, 0.3339], ["Mg", "2b", 0, 0.5, 0.9755], ["Mg", "4c", 0.1539, 0.176, 0.8383], ["Mg", "4c", 0.1642, 0.1775, 0.4873], ["Mg", "4c", 0.1721, 0.3269, 0.1572], ["H", "4c", 0.1, 0.8, 0.0625], ["H", "4c", 0.18, 0.73, 0.2125], ["Si", "2a", 0, 0, 0.6548], ["Si", "4c", 0.0141, 0.6234, 0.6574], ["O", "4c", 0.0048, 0.7402, 0.6555], ["O", "4c", 0.012, 0.7552, 0.0005], ["O", "4c", 0.022, 0.7505, 0.3174], ["O", "4c", 0.144, 0.924, 0.5094], ["O", "4c", 0.147, 0.9298, 0.8006], ["O", "4c", 0.153, 0.5855, 0.5026], ["O", "4c", 0.185, 0.5889, 0.8146], ["O", "4c", 0.1931, 0.5783, 0.1575], ["O", "4c", 0.2088, 0.9153, 0.1689]]}}, "measured": ["Measured at an unlisted temperature: a = 5.089 Å, b = 13.968 Å and c = 8.696 Å (Pacalo and Parise, American Mineralogist 77, 681, 1992; COD 9001445). That crystal was made under high pressure. The relaxed volume is 4.0% larger. In the measured cell, the relaxed fractional coordinates put every atom but H within 0.02 Å of its measured place, and every H within 0.11 Å. A measured place of H is often rough, above all where it was found with X-rays, which hardly see H and put it too near the atom that it is bonded to.", "The calculation began from the structure of COD 9007379 (Koch-Müller et al., Physics and Chemistry of Minerals, 2005)."], "notes_on_the_results": {"notes": ["Relaxed Mg₁₀Si₃O₁₄(OH)₄: space group Pnnm, 70 atoms in the primitive cell, 9.18 Å³ per atom, 3.20 g/cm³", "The crystal began in space group Pnn2 with 70 atoms in the primitive cell, and ended within 0.03 Å of this higher symmetry.", "Neighbours: Mg1, Mg2 and Mg3 have 6 O at 2.03 to 2.30 Å [MgO₆ octahedron, uneven bonds, angles 73 to 100°]. Mg4 has 6 O at 1.98 to 2.21 Å [MgO₆ octahedron, uneven bonds, angles 75 to 100°]. H has 1 O at 0.99 Å, and faces 1 O at 1.86 Å (O–H···O 177°). Si1 has 6 O (4 at 1.81 and 2 at 1.94 Å) [SiO₆ octahedron]. Si2 has 4 O (1 at 1.67 and 3 at 1.68 Å) [SiO₄ tetrahedron]. O1 and O6 have 1 Si at 1.67 to 1.68 Å and 3 Mg at 2.05 to 2.15 Å. O2 has 1 Si at 1.68 Å and 2 Mg at 2.13 Å. O3 has 1 Si at 1.94 Å and 5 Mg (2 at 2.18, 2 at 2.21 and 1 at 2.30 Å). O4 has 1 H at 0.99 Å and 3 Mg (1 at 1.98, 1 at 1.99 and 1 at 2.03 Å). O5 has 1 Si at 1.81 Å and 4 Mg at 2.13 to 2.16 Å. The shortest Mg–Mg distance is 2.79 Å, Mg–Si 3.00 Å and Si–Si 3.49 Å.", "DFT ends in this structure both from the starting structure and from a learned potential's guess.", "Formation energy: −2.640 eV per atom, from hcp Mg (space group P6_3/mmc), H₂ molecules, Si (space group Fd-3m) and O₂ molecules.", "Magnetism: no moments survive from a start with parallel spins.", "Band gap (rVV10): 4.86 eV, direct, at Γ."]}, "run_times": {"this_calculation": ["The learned potential PET-MAD, first guess at the structure, which DFT may not use (70 atoms): 20 s on 4 vCPUs (AMD EPYC).", "VASP, rVV10 single point, 2 runs (70 atoms, spin-polarised, light settings): 7.5 min (12 k-points) and 9.3 min (8 k-points) on 32 vCPUs (AMD EPYC).", "The learned potential PET-OMat, finite-difference Hessian to precondition DFT's relaxation, 3 runs (70 atoms): 21 to 33 s each on 4 vCPUs, summing to 76 s.", "VASP, rVV10 relaxation, 3 runs (70 atoms): from 15 min (36 k-points, 3 steps) to 50 min (8 k-points, 10 steps) on 32 vCPUs, summing to 1.7 h.", "VASP, rVV10 single point with band energies (70 atoms, 16 k-points, bands at 51 k-points): 18 min on 32 vCPUs (Intel Xeon).", "Together these used 73 vCPU-hours."]}}